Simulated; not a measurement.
{"material": "amorphous La₀.₇Lu₀.₃O₁.₀₉N₀.₂₇ on GaN", "family": "amorphous insulators on GaN and silicon carbide", "design": {"channel": "GaN", "host": "La", "guest": "Lu", "share": 0.3, "nitrogen": 0.2}, "what": "band alignment of amorphous La₀.₇Lu₀.₃O₁.₀₉N₀.₂₇ on GaN(0001)", "method": "The line-up is the mean of 10 stacks in r²SCAN, and the insulator's edges are the median of 6 vibrating cells in dielectric-dependent PBE0. All were quenched with the learned potential PET-MAD. The channel's edges are HSE06's, with spin–orbit coupling. The code is our DFT code, but for the channel's lattice and spin–orbit shift and the permittivity, which are VASP's. The interfaces are abrupt, with no interlayer. A stack has a gap if r²SCAN gives it over 0.3 eV at its one k-point. The others are averaged in, and the barriers are unsound if they are the majority. The optical permittivity is from r²SCAN in VASP.", "check_against_measurements": {"summary": "Barriers for holes were compared with 18 photoemission values from three groups, mostly of simple oxides on GaN. A change of insulator within one group's values was 0.63 eV off, against 1.03 eV for predicting no change, but among the metal oxides alone it was hardly better than predicting no change. Barriers for electrons failed the same check (1.6 eV off, no better than no change), and oxynitrides, the interface's own dipole and the other properties are unchecked.", "properties": {"barrier for holes": {"bar": "missed, with an error in a change of 0.63 eV, where 0.5 was allowed and predicting no change gives 1.03", "least_change_taken_as_resolved": "0.65 eV"}}, "failed": {"barrier for electrons": "an error in a change of 1.63 eV, against a bar of 0.50 and 1.60 for predicting no change"}}, "known_limit": "Against 12 measured cases on GaN and SiC, ten of this method's conduction edges were within about 0.8 eV, as often high as low. MgO's was about 3 eV too low, and that of an oxide of Al and Ti 1.5 eV too high. So a change in the barrier for electrons between insulators was no better than predicting none.", "caveats": ["By our own rule, a cell is partly crystallised if its cations' strongest Bragg peak is over half a perfect crystal's. Glassy ones have 0.15 to 0.4 of it, and some lie between.", "The hybrid's gaps of these glasses can miss those of real films by about 2 eV either way. Silica's is 9.9 eV against a measured 8.9 (Afanas'ev and Stesmans, 2000), and MgO's barriers on GaN are 2.3 eV for holes and 0.1 for electrons, against a measured 1.2 and 2.8 (Supardan and colleagues, 2019)."], "against_photoemission": "This very pair wasn't compared. In the check's La₂O₃ on GaN, the barrier for holes is 0.97 eV below one group's measured value. Nitrogen moves the valence edge, and this design may miss by another amount.", "percent_of_stacks_with_a_gap": 100.0, "channel_gap_ev": 3.154, "values": {"electron_barrier_ev": 0.863, "hole_barrier_ev": -0.519, "insulator_gap_ev": 3.497, "density_g_cm3": 6.751, "optical_permittivity": 4.531}, "standard_errors_of_sampling": {"electron_barrier_ev": 0.128, "hole_barrier_ev": 0.112, "insulator_gap_ev": 0.072, "density_g_cm3": 0.069, "optical_permittivity": 0.05}, "partly_crystallised_but_counted_with_the_rest": {"stacks": "0 of 10", "cells_of_the_glass": "0 of 6"}, "definitions": "The barrier for holes is the channel's valence edge less the insulator's, and that for electrons is the insulator's conduction edge less the channel's. By our own rule, the glass's valence edge passes over one filled level for every 20 anions, which in oxides usually puts it 0.2 to 0.7 eV under the highest, and with nitrogen can put it further. Its conduction edge passes over up to as many empty levels that are spread over fewer than ten atoms.", "run_times": ["r²SCAN and HSE06 on the channel's crystal in our DFT code (4 atoms): 11 s on 16 vCPUs (Intel Xeon).", "melt, quench and vibrations of the glass with PET-MAD, 6 runs (95 atoms): 1,279 to 1,989 s each on 4 vCPUs (AMD EPYC).", "r²SCAN relaxation of the glass in our DFT code, 6 runs (95 atoms): 435 to 1,860 s each on 16 vCPUs (Intel Xeon).", "levels of the glass in our DFT code, once with HSE06 and twice with dielectric-dependent PBE0, 6 runs (95 atoms): 845 to 1,136 s each on 16 vCPUs (Intel Xeon).", "melt and quench of the insulator on the channel with PET-MAD, 10 runs (278 atoms): 510 to 1,710 s each on 16 vCPUs (AMD EPYC, Intel Xeon).", "r²SCAN relaxation of the stack in our DFT code, 10 runs (368 atoms): 792 to 2,317 s each on 16 vCPUs (Intel Xeon)."]}